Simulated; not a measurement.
{"formula": "TaVB3", "space_group": "Cmcm", "property": "relaxed structure and formation energy", "method": {"name": "r²SCAN", "program": "dft", "known_error": "On alloys and other crystals with few anions or none in our tests, it missed measured formation enthalpies by 0.05 eV per atom and volumes by 1.5% on average. Its competing phases and elements may have used one too. Put on one zero, their energies agreed within 0.13 meV per atom in nine of ten, but about one magnetic run in fifty ended in another state."}, "notes": ["A learned potential took the relaxation's first steps, and DFT finished it. No distortion of lower symmetry was looked for, except any that an order of spins or orbitals brings, so the crystal may be unstable against one.", "The values with spin–orbit coupling rest on a further run, with no atom moved. All the others leave it out.", "The hull is built from a list of measured and predicted phases of these elements, in the same method. Most of those were relaxed by a learned potential and then loosely by DFT, which in a few left the potential's cell as it was.", "In our tests the cohesive energies of 22 transition metals missed by 0.4 eV per atom on average, and a compound carries its elements' errors in proportion.", "The states at the Fermi level are averaged over about 0.1 eV.", "A label such as B1 counts that element's sites, in the structure's order.", "The formation energy is relative to bcc Ta, bcc V and α-rhombohedral B.", "Our list of phases has no other structure of this formula, so none was compared."], "values": {"formation_energy_eV_per_atom": -0.809, "energy_above_hull_meV_per_atom": 19, "cohesive_energy_eV_per_atom": 7.05, "band_gap_eV": 0.0, "states_at_fermi_level_per_eV_per_atom": 0.35, "unenhanced_sommerfeld_coefficient_mJ_per_K2_per_mol_of_atoms": 0.83, "density_g_per_cm3": 9.64, "volume_Å3_per_atom": 9.1, "magnetic_order": "none", "formation_energy_with_spin_orbit_eV_per_atom": -0.806, "band_gap_with_spin_orbit_eV": 0.0, "states_at_fermi_level_with_spin_orbit_per_eV_per_atom": 0.35, "dimensions_of_bonding": 3, "is_polar": false, "nearest_neighbours_Å": {"B–B": 1.77, "V–B": 2.23, "Ta–B": 2.39}, "neighbours": {"Ta": "12 B (8 at 2.39, 2 at 2.41 and 2 at 2.46 Å), 2 V at 2.91 Å and 6 Ta (2 at 3.05, 2 at 3.11 and 2 at 3.19 Å)", "V": "7 B (2 at 2.23, 1 at 2.28 and 4 at 2.29 Å), 8 V (4 at 2.77, 2 at 3.05 and 2 at 3.19 Å) and 2 Ta at 2.91 Å", "B1": "3 B (2 at 1.80 and 1 at 1.83 Å), 2 V at 2.23 Å and 4 Ta at 2.39 Å", "B2": "3 B (2 at 1.77 and 1 at 1.83 Å) and 6 Ta (4 at 2.39 and 2 at 2.41 Å)", "B3": "2 B at 1.80 Å (116° apart), 5 V (1 at 2.28 and 4 at 2.29 Å) and 2 Ta at 2.46 Å"}, "lowest_mixture_of_other_formulas": [{"formula": "V3B4", "space_group": "P-4m2", "share_of_atoms": 0.467, "formation_energy_eV_per_atom": -0.882, "structure_is_from": "our own calculations"}, {"formula": "Ta3B4", "space_group": "Immm", "share_of_atoms": 0.321, "formation_energy_eV_per_atom": -0.827, "structure_is_from": "the Materials Project"}, {"formula": "Ta5B12", "space_group": "R-3m", "share_of_atoms": 0.212, "formation_energy_eV_per_atom": -0.711, "structure_is_from": "our own calculations"}], "energy_above_that_mixture_meV_per_atom": 19}, "structure": {"cell": {"a": 3.191, "b": 18.712, "c": 3.049}, "sites": [["Ta", "4c", 0, 0.0726, 0.25], ["V", "4c", 0, 0.7948, 0.25], ["B", "4c", 0, 0.3779, 0.25], ["B", "4c", 0, 0.4759, 0.25], ["B", "4c", 0, 0.6729, 0.25]], "relaxed_in": "r²SCAN", "before_relaxation": {"source": "a calculated one from the Alexandria database", "space_group": "Cmcm", "cell": {"a": 3.209, "b": 18.827, "c": 3.056}, "sites": [["Ta", "4c", 0, 0.0726, 0.25], ["V", "4c", 0, 0.7947, 0.25], ["B", "4c", 0, 0.3779, 0.25], ["B", "4c", 0, 0.476, 0.25], ["B", "4c", 0, 0.6725, 0.25]]}}, "notes_on_the_results": {"notes": ["The relaxed crystal is itself among the listed phases, one from Alexandria.", "No lower state came from starting with parallel or opposed spins."]}, "run_times": {"relaxation_and_ground_state": ["The learned potential PET-OMat, first guess at the structure, which DFT may not use (10 atoms): 7 s on 4 vCPUs (Intel Xeon).", "r²SCAN single point, 9 runs (10 atoms): from 7 s (480 k-points, light settings) to 20 s (336 k-points, spin-polarised, light settings) on 4 vCPUs (AMD EPYC), summing to 1.7 min.", "r²SCAN single point, 4 runs (20 atoms, spin-polarised, light settings): from 10 s (168 k-points) to 23 s (240 k-points) on 16 vCPUs (AMD EPYC), summing to 58 s.", "r²SCAN relaxation, 2 runs (10 atoms): 9 s (384 k-points, 6 steps) and 13 s (960 k-points, 5 steps) on 16 vCPUs (AMD EPYC).", "r²SCAN single point with band energies (10 atoms, 528 k-points, bands at 418 k-points): 8 s on 16 vCPUs (AMD EPYC).", "r²SCAN single point with density of states (10 atoms, 196 k-points, 1,568-point k-mesh for the density of states): 9 s on 16 vCPUs (AMD EPYC).", "r²SCAN+SOC single point with density of states (10 atoms, 196 k-points, 1,568-point k-mesh for the density of states): 16 s on 16 vCPUs (AMD EPYC).", "Together these used 37 vCPU-minutes."]}}